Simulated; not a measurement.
{"formula": "CaAl2SiO4(OH)4", "space_group": "I4_1/a", "property": "Bader charges", "method": {"name": "r²SCAN, with Bader's analysis of the density", "program": "our DFT code", "known_error": "In our tests on over 100 crystals, our DFT code's and VASP's mean charges of an element differed by 0.01 e in the median, and by about 0.3 e at most, in perchlorates, where our DFT code's match a calculation with all the electrons."}, "notes": ["Sites are numbered by element in the order of the structure's list, and are given only where an element's atoms differ by 0.05 e or more.", "A Bader charge is not an oxidation state: in a salt it's usually smaller, and in an alloy it also counts how the atoms share the space.", "Our own script averages the atoms' charges, and gives any maximum of the density on a bond between two like atoms of a non-metal or metalloid to those atoms.", "The remaining notes are on the crystal's structure and ground state.", "The gap in r²SCAN is typically 20 to 30% too narrow, by our tests."], "structure": {"origin_choice": 2, "cell": {"a": 4.941, "c": 23.204}, "sites": [["Ca", "4a", 0, 0.25, 0.125], ["Al", "8e", 0, 0.25, 0.2846], ["H", "16f", 0.1175, 0.0635, 0.4665], ["Si", "4b", 0, 0.25, 0.625], ["O", "16f", 0.1312, 0.4951, 0.6634], ["O", "16f", 0.1704, 0.061, 0.22]], "relaxed_in": "r²SCAN", "starting_structure": "a measured one from the Crystallography Open Database"}, "values": {"mean_charges_e": {"Ca": 1.64, "Al": 2.6, "H": 0.58, "Si": 3.31, "O": -1.56}, "charges_of_unlike_sites_e": {"O1": -1.67, "O2": -1.45}, "mean_basin_volumes_Å3": {"Ca": 11.4, "Al": 3.1, "H": 2.3, "Si": 2.8, "O": 14.0}}, "ground_state": {"method": "r²SCAN", "program": "our DFT code", "energy_above_hull_meV_per_atom": 4, "magnetic_order": "none"}, "run_times": {"this_property": ["Our DFT code, r²SCAN single point with Bader charges (32 atoms, 128 k-points): 17 s on 16 vCPUs (AMD EPYC)."]}}